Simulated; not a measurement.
{"formula": "Zn(IO3)(OH)", "space_group": "Cc", "property": "band gap", "method": {"name": "HSE06, without phonons or spin–orbit coupling, but for the values that name the coupling", "program": "dft"}, "notes": ["HSE06's band edges were sought on its k-mesh, at points where the ground state's bands lie at or near their edges, and where its own levels pointed to a narrower gap. So a place that symmetry doesn't fix is usually taken from those bands, and is only rough.", "The change that spin–orbit coupling makes to the gap is from HSE06 made self-consistent with it.", "Coordinates of k are in the reciprocal axes of the conventional cell."], "structure": {"cell": {"a": 5.522, "b": 11.221, "c": 6.261, "beta": 96.69}, "sites": [["Zn", "4a", 0, 0.0451, 0], ["H", "4a", 0.2035, 0.4356, 0.7538], ["I", "4a", 0.3845, 0.1808, 0.7186], ["O", "4a", 0.1517, 0.343, 0.406], ["O", "4a", 0.1518, 0.1927, 0.9026], ["O", "4a", 0.3267, 0.0278, 0.6291], ["O", "4a", 0.3799, 0.4301, 0.7813]], "relaxed_in": "r²SCAN+rVV10", "starting_structure": "a calculated one from the Materials Project"}, "values": {"band_gap_eV": 4.97, "gap_type": "indirect", "valence_top_at": "near k = (0.5, 0, 0.18)", "conduction_bottom_at": "Γ", "least_direct_gap_eV": 5.21, "least_direct_gap_at": "near k = (0, 0.5, 0)", "band_gap_with_spin_orbit_eV": 4.88, "least_direct_gap_with_spin_orbit_eV": 5.08}, "ground_state": {"method": "r²SCAN+rVV10", "program": "dft", "energy_above_hull_meV_per_atom": 56, "band_gap_eV": 3.92, "band_gap_with_spin_orbit_eV": 3.83, "magnetic_order": "none"}, "notes_on_the_results": {"notes": ["The remaining notes are on the crystal's structure and ground state.", "Another structure of this formula, in space group Cc too but with its atoms arranged differently, lies 6 meV per atom below the crystal."], "on_the_method": {"known_error": "In our tests on crystals other than halides to which it gave 4 to 6 eV, HSE06 missed 14 measured band gaps by 0.4 eV on average, nearly always too narrow, and 28 edges of absorption by as much, either way."}}, "run_times": {"this_property": ["HSE06 single point with band energies, 2 runs (14 atoms): 24 s (3×3×3 k-mesh, bands at 2 k-points) and 29 s (36 k-points, bands at 6 k-points) on 16 vCPUs (AMD EPYC).", "HSE06+SOC single point with band energies (14 atoms, 3×3×3 k-mesh, bands at 2 k-points): 2.2 min on 16 vCPUs (AMD EPYC).", "Together these used 49 vCPU-minutes."]}}